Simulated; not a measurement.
{"formula": "GaRhO3", "space_group": "Cmc2_1", "property": "orbital make-up of the electronic states", "method": {"name": "r²SCAN+rVV10, with Löwdin's projections of the states", "program": "our DFT code", "known_error": "In our tests on 61 crystals, our DFT code and VASP agreed within 0.05 eV on a centre and 1 point on a share nine times in ten, but another choice of orbitals often changes a share by 10 to 60% of itself, and typically moves a centre by 0.1 eV, or by 0.3 for an early metal's d and 0.7 for a metal's p."}, "notes": ["Our DFT code projects the states on free atoms' orbitals, made orthogonal by Löwdin's method, and our own script averages over energy, so counts and shares are approximate.", "A shell's centre is the mean energy of the middle 80% of its filled states, over all its element's atoms, and its marks are the means around their 10% and 90% points. Its count includes its share of the bonds, so a formally empty shell has one too.", "What a shell has below the lowest energy that is counted, as in the 2s bands of N, O and F, is left out, so its count can be short.", "Energies are from the valence-band top, and states are counted down to −12 eV, or −17 for Ga 4s. A shell may have gaps between its marks, so its centre is a mean and needn't be a level. Weight in a distant band can pull a mark far out, and the centre too.", "The shares of the highest filled and the lowest empty state are means over any states that are degenerate with them. Those within 0.3 eV can differ, since a flatter band nearby can outweigh that state.", "The rest of the states lies in shells that aren't named, such as most elements' outer s, or in no orbital, as between the atoms. Most metals' empty p shells aren't projected on, so their neighbours' counts and shares take in part of that weight.", "The remaining notes are on the crystal's structure and ground state.", "In our tests on compounds of Rh, Ir, Pd, Pt or Au with oxygen or a halogen, the gap in r²SCAN+rVV10 was typically 30 to 50% narrower than HSE06's, which may itself be too wide."], "values": {"filled_shells": {"Ga 4s": {"electrons_per_atom": 0.5, "centre_eV": -7.08, "lower_mark_eV": -8.6, "upper_mark_eV": -2.4}, "Ga 4p": {"electrons_per_atom": 0.7, "centre_eV": -5.53, "lower_mark_eV": -7.4, "upper_mark_eV": -2.5}, "Rh 4d": {"electrons_per_atom": 7.3, "centre_eV": -2.31, "lower_mark_eV": -6.5, "upper_mark_eV": -0.4}, "O 2p": {"electrons_per_atom": 4.9, "centre_eV": -4.63, "lower_mark_eV": -7.1, "upper_mark_eV": -2.1}}, "shares_within_0.3_eV_of_the_valence_band_top_percent": {"Rh 4d": 68, "O 2p": 27, "Ga 4p": 1, "Ga 4s": 1, "the rest": 2}, "shares_within_0.3_eV_of_the_conduction_band_bottom_percent": {"Rh 4d": 63, "O 2p": 21, "Ga 4p": 2, "Ga 4s": 2, "the rest": 12}, "shares_of_the_highest_filled_state_percent": {"Rh 4d": 65, "O 2p": 31, "Ga 4p": 1, "the rest": 2}, "shares_of_the_lowest_empty_state_percent": {"Rh 4d": 67, "O 2p": 17, "Ga 4p": 3, "the rest": 13}}, "structure": {"cell": {"a": 3.181, "b": 13.672, "c": 4.912}, "sites": [["Ga", "4a", 0, 0.0873, 0], ["Rh", "4a", 0, 0.329, 0.0544], ["O", "4a", 0, 0.1065, 0.3645], ["O", "4a", 0, 0.2139, 0.7937], ["O", "4a", 0, 0.4407, 0.3268]], "relaxed_in": "r²SCAN+rVV10", "starting_structure": "a calculated one from the Alexandria database"}, "ground_state": {"method": "r²SCAN+rVV10", "program": "our DFT code", "energy_above_hull_meV_per_atom": 97, "magnetic_order": "none"}, "notes_on_the_results": {"notes": ["The remaining notes are on the crystal's structure and ground state.", "The crystal lies 97 meV per atom above another structure of this formula, one from our own calculations in space group P6_3/mmc."]}, "run_times": {"this_property": ["Our DFT code, r²SCAN+rVV10 single point with density of states (10 atoms, 320 k-points, 3,564-point k-mesh for the density of states): 34 s on 16 vCPUs (AMD EPYC)."]}}